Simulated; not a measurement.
{"formula": "Sc4NTe3", "space_group": "Cmmm", "property": "band gap", "method": {"name": "HSE06, without phonons or spin–orbit coupling", "program": "dft", "known_error": "In our tests HSE06 left no gap in two magnets that are measured to have one of about 1 eV or more."}, "notes": ["The calculation keeps the crystal's symmetry, so it could miss a gap that needs orbitals or charges to order, or atoms to pair."], "caution": "Some of these results are doubtful; see the notes after them.", "structure": {"cell": {"a": 8.004, "b": 11.417, "c": 3.82}, "sites": [["Sc", "4g", 0.3068, 0, 0], ["Sc", "4j", 0, 0.3085, 0.5], ["N", "2c", 0.5, 0, 0.5], ["Te", "2d", 0, 0, 0.5], ["Te", "4e", 0.25, 0.25, 0]], "relaxed_in": "r²SCAN", "starting_structure": "a guess, made by putting other elements into a known structure and scaling its cell"}, "values": {"band_gap_eV": 0.0, "sizes_of_the_largest_moments_within_atomic_spheres_μB": {"Sc": 0.1}}, "ground_state": {"method": "r²SCAN", "program": "dft", "energy_above_hull_meV_per_atom": 236, "band_gap_eV": 0.0, "band_gap_with_spin_orbit_eV": 0.0, "magnetic_order": "ferromagnetic", "kind_of_order_is_decided_in_this_method": false}, "notes_on_the_results": {"notes": ["Neither spin has a gap at the Fermi level in HSE06.", "HSE06's run for the gap ends with other moments than the ground state's: the net moment per formula unit goes from 0.33 to 0.69 μB.", "The remaining notes are on the crystal's structure and ground state.", "The crystal's relaxation moved far from the starting structure.", "The magnetic order is undecided, since the lowest states are too close to rank with confidence. DFT often gives a metal weak moments that the real one lacks, so this one's may not be real."]}, "run_times": {"this_property": ["HSE06 single point with band energies (8 atoms, 105 k-points, bands at 11 k-points, spin-polarised): 50 s on 16 vCPUs (AMD EPYC)."]}}